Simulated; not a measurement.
{"material": "amorphous As₃₈Se₆₂", "nominal_atomic_percent": {"As": 38.0, "Se": 62.0}, "how_its_cells_were_made": "A learned potential (a NEP) cooled 6 melts of about 100 atoms (starting temperature 1200 K) at 0.7 K/ps, under 0.3 GPa, and another, PET-MAD, annealed them. VASP, in r²SCAN+rVV10 without spin, then relaxed each glass's atoms and volume at 0 K. The melts were cooled under a load, which was chosen to bring six trial glasses near their measured densities. So fast a quench leaves more disorder than a real glass has, and the composition may really crystallise or unmix.", "cell": "Number 3 of 6. One cell's values scatter about the glass's.", "atoms_in_the_cell": {"As": 38, "Se": 62}, "structure": {"method": "A learned potential's quench, last relaxed in r²SCAN+rVV10 by our DFT code.", "cubic_cell_side_angstrom": 14.255, "positions_angstrom": {"As": [[8.96, 1.77, 4.05], [12.93, 0.09, 8.92], [3.2, 8.43, 4.88], [0.72, 11.47, 1.14], [2.86, 9.34, 9.58], [8.19, 8.28, 13.87], [2.78, 1.89, 9.98], [11.02, 5.36, 10.59], [1.72, 12.67, 9.46], [1.73, 9.31, 12.93], [3.77, 12.03, 4.08], [3.87, 13.14, 0.54], [1.58, 3.64, 3.28], [6.25, 3.13, 10.26], [11.44, 4.94, 5.73], [10.66, 2.86, 8.33], [9.89, 7.96, 8.29], [3.44, 5.52, 9.87], [5.31, 10.1, 12.84], [5.61, 5.75, 12.35], [10.55, 1.21, 13.29], [14.04, 2.58, 6.41], [9.78, 13.36, 6.44], [9.53, 7.97, 4.54], [10.19, 10.65, 11.68], [4.5, 4.9, 4.48], [2.5, 7.23, 8.29], [12.97, 12.52, 7.12], [7.43, 0.2, 0.82], [0.5, 8.54, 3.09], [5.86, 9.6, 2.33], [11.26, 12.34, 0.95], [7.85, 10.81, 9.4], [1.68, 2.07, 14.08], [7.82, 4.85, 0.37], [6.34, 12.14, 6.56], [13.11, 3.9, 14.0], [9.24, 10.86, 6.42]], "Se": [[5.19, 0.83, 0.05], [2.05, 14.02, 13.44], [7.7, 13.86, 7.59], [6.75, 5.41, 3.71], [7.98, 5.31, 12.22], [8.11, 8.47, 9.97], [9.03, 13.59, 4.18], [10.99, 10.11, 7.9], [7.65, 2.46, 5.96], [10.42, 8.99, 13.41], [10.19, 10.35, 4.31], [1.88, 2.32, 5.27], [4.06, 9.55, 0.72], [13.02, 5.88, 12.55], [5.9, 11.94, 2.96], [2.12, 3.85, 8.73], [12.46, 7.98, 2.69], [7.9, 8.16, 6.19], [5.67, 5.98, 0.49], [5.57, 11.23, 8.71], [0.5, 1.91, 1.94], [10.67, 13.65, 9.55], [4.51, 8.49, 11.11], [14.01, 2.16, 12.58], [1.08, 5.71, 11.98], [10.99, 4.62, 3.33], [11.32, 12.46, 12.8], [4.83, 3.42, 12.19], [0.81, 11.46, 7.55], [3.46, 6.67, 3.23], [11.83, 7.45, 9.74], [7.89, 11.47, 11.74], [4.99, 1.41, 9.17], [11.5, 7.32, 5.97], [4.47, 13.48, 5.93], [12.8, 5.67, 2.3], [13.91, 9.73, 14.06], [2.71, 13.72, 2.76], [1.81, 0.49, 8.24], [12.52, 1.41, 4.88], [7.86, 10.16, 1.1], [13.76, 13.7, 5.12], [10.51, 0.38, 1.33], [14.11, 10.82, 3.31], [10.72, 3.54, 13.95], [4.35, 7.54, 6.82], [7.93, 4.83, 5.67], [0.86, 8.11, 5.47], [2.09, 6.93, 13.65], [3.92, 3.27, 2.77], [12.52, 3.73, 9.61], [13.82, 4.89, 5.78], [13.93, 13.01, 10.64], [4.36, 12.06, 12.13], [9.6, 1.45, 10.02], [9.28, 4.76, 8.78], [9.15, 6.7, 1.17], [8.15, 1.33, 13.05], [5.67, 5.18, 9.02], [7.09, 1.89, 2.52], [0.75, 9.15, 10.79], [13.45, 13.32, 1.03]]}}, "density": {"method": "The volume that VASP's r²SCAN+rVV10 gave after the learned potential's quench.", "known_error": "It was about 4% under the measured density in 32 chalcogenide glasses and films.", "g_per_cm3": 4.44}, "thermal_conductivity": {"method": "Calculated by the harmonic theory of Allen and Feldman, in r²SCAN+rVV10 without spin, by our plane-wave PAW DFT code. That relaxed the cell's atoms again at its volume, to 0.003 eV/Å, and found its force constants by perturbation theory, at 300 eV and Γ. They were interpolated to 4×4×4 wavevectors. The long-ranged forces of the Born charges are left out in this cell, where the filled and empty levels at that k-point, which may be a defect's, lie within 0.5 eV, and the levels there are smeared by 0.05 eV. A mode's diffusivity sums its couplings to the others by the heat flux, and we gave that sum's delta function a Gaussian's standard deviation of 0.37 meV, which is four spacings of the lower half of the modes. The modes have Bose–Einstein statistics, and the structure is frozen at every temperature. Anharmonicity, the long free paths of sound waves, any electrons' heat and a film's interfaces are left out.", "known_error": "It usually reads low, and it failed its check on changes. For about 35 chalcogenide glasses and films at room temperature, it gave a median of about 0.75 of the measured value, and 0.6 to 1.15 for eight in ten. Most bulk selenides read about 0.7, as did Ge₂Sb₂Te₅, the best-measured film, while one laboratory's films and two Te-rich glasses mostly read high. It followed the changes among bulk Ge–Ga–Se glasses, but among like tellurides it did worse than assuming none. Other temperatures are unchecked, and many such glasses soften or crystallise below 600 K.", "at_300_k_w_per_m_k": 0.154, "along_x_y_and_z_at_300_k_w_per_m_k": [0.145, 0.171, 0.147], "by_temperature_w_per_m_k": {"100 K": 0.14, "150 K": 0.148, "200 K": 0.151, "250 K": 0.153, "300 K": 0.154, "400 K": 0.155, "500 K": 0.156, "600 K": 0.156}}, "run_times": ["r²SCAN+rVV10 relaxation, perturbation theory and Allen–Feldman sums in our DFT code (100 atoms): 894 s on 16 vCPUs (AMD EPYC)."]}